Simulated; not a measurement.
{"formula": "Bi2O3", "space_group": "Pbcn", "property": "Bader charges", "method": {"name": "r²SCAN+rVV10, with Bader's analysis of the density", "program": "our DFT code", "known_error": "In our tests on over 100 crystals, our DFT code's and VASP's mean charges of an element differed by 0.01 e in the median, and by about 0.3 e at most, in perchlorates, where our DFT code's match a calculation with all the electrons."}, "notes": ["A Bader charge is not an oxidation state: in a salt it's usually smaller, and in an alloy it also counts how the atoms share the space.", "Our own script averages the atoms' charges, and gives any maximum of the density on a bond between two like atoms of a non-metal or metalloid to those atoms.", "The values leave out spin–orbit coupling.", "The remaining notes are on the crystal's structure and ground state.", "Without spin–orbit coupling, a wide gap in r²SCAN+rVV10 of an oxide of Bi is typically within about 10% of the measured edge of absorption.", "With spin–orbit coupling a gap in r²SCAN+rVV10 is usually too narrow, so it needn't be nearer the real one than the gap without."], "structure": {"cell": {"a": 9.997, "b": 5.649, "c": 6.034}, "sites": [["Bi", "8d", 0.1029, 0.2463, 0.0333], ["O", "4c", 0, 0.5546, 0.25], ["O", "8d", 0.0998, 0.1284, 0.4063]], "relaxed_in": "r²SCAN+rVV10", "starting_structure": "a calculated one from the Alexandria database"}, "values": {"mean_charges_e": {"Bi": 1.87, "O": -1.25}, "mean_basin_volumes_Å3": {"Bi": 21.1, "O": 14.3}}, "ground_state": {"method": "r²SCAN+rVV10", "program": "our DFT code", "energy_above_hull_meV_per_atom": 48, "magnetic_order": "none"}, "notes_on_the_results": {"notes": ["The remaining notes are on the crystal's structure and ground state.", "The crystal lies 48 meV per atom above another structure of this formula, a measured one (COD 1526458) in space group P2_1/c."]}, "run_times": {"this_property": ["Our DFT code, r²SCAN+rVV10 single point with Bader charges (20 atoms, 120 k-points): 14 s on 16 vCPUs (AMD EPYC)."]}}